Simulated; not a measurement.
{"formula": "CeCl3F", "space_group": "C2/m", "property": "effective masses", "method": {"name": "r²SCAN+rVV10 without spin–orbit coupling or phonons, as the bare bands' conductivity masses, averaged over each edge's carriers at 300 K", "program": "The DFT code and BoltzTraP2 26.3.1"}, "notes": ["A carrier's mass is the harmonic mean over directions.", "The distance to the next band is the least at one k-point, among the states within 0.1 eV of the edge.", "A density-of-states mass gives the effective density of states at 300 K, and can lie under the conductivity mass where a band isn't parabolic.", "Values are capped at 50 mₑ. A heavier mass is only rough, and the interpolation's noise can make it far too light.", "Coordinates of k are in the reciprocal axes of the conventional cell."], "caution": "Some of these results are doubtful; see the notes after them.", "values": {"electron_mass_mₑ": "over 50", "electron_masses_by_direction_mₑ": {"at 16° from a": "over 50", "at 16° from the normal to the ab plane": "over 50", "along b": "over 50"}, "electron_density_of_states_mass_mₑ": 33, "effective_density_of_conduction_states_at_300_K_per_cm3": 4.7e+21, "conduction_bottom_at": "Γ", "distance_to_the_next_conduction_band_eV": 0.01, "hole_mass_mₑ": 2.2, "hole_masses_by_direction_mₑ": {"at 18° from the normal to the bc plane": 1.3, "along b": 2.8, "at 18° from c": 4.6}, "hole_density_of_states_mass_mₑ": 2.7, "effective_density_of_valence_states_at_300_K_per_cm3": 1.1e+20, "valence_top_at": "Γ", "distance_to_the_next_valence_band_eV": 0.0}, "structure": {"cell": {"a": 10.413, "b": 8.339, "c": 7.612, "beta": 135.97}, "sites": [["Ce", "4i", 0.1234, 0, 0.393], ["Cl", "4i", 0.2079, 0, 0.138], ["Cl", "8j", 0.0448, 0.3106, 0.2748], ["F", "4i", 0.158, 0, 0.7112]], "relaxed_in": "r²SCAN+rVV10", "starting_structure": "a calculated one from the Alexandria database"}, "ground_state": {"method": "r²SCAN+rVV10", "program": "dft", "energy_above_hull_meV_per_atom": 35, "magnetic_order": "none"}, "notes_on_the_results": {"notes": ["Electrons, whose edge lies at Γ: 55 mₑ at 16° from a, 60 at 16° from the normal to the ab plane and 61 along b, with a harmonic mean of 59. Their density-of-states mass, with all bands and valleys, is 32.7 mₑ. At the edge's own wavevector, the next band lies 0.08 eV higher. Among the states within 0.1 eV of the edge, that vertical distance falls to about 0.01 eV.", "HSE06 puts the conduction bottom at zone-boundary point k = (0, 1, 0), so the electrons' masses may differ from these.", "With spin–orbit coupling the conduction bottom is at a point near k = (0.72, 0, 0.08), so the electrons' masses may differ from these.", "The gap of these bands, 1.09 eV, is well under HSE06's with spin–orbit coupling, 1.96, so their edges may be other states than the real ones, or have other shapes.", "The conduction band may be cerium's 4f, which r²SCAN misplaces.", "The remaining notes are on the crystal's structure and ground state.", "The crystal's relaxation moved far from the starting structure.", "The crystal's strongest bonds, judged by their lengths, formed layers before its relaxation, and now form a three-dimensional network.", "At its size, the gap in r²SCAN+rVV10 is typically 20 to 40% too narrow, by our tests, and can be under half the real one."], "on_the_method": {"known_error": "We have no test on bands as narrow as its electrons', whose masses depend strongly on the functional, and whose real carriers often hop as small polarons."}}, "run_times": {"this_property": ["r²SCAN+rVV10 single point with band energies, 5 runs (10 atoms, 45 k-points): from 6 s (bands at 68 k-points) to 18 s (bands at 320 k-points) on 16 vCPUs (AMD EPYC), summing to 64 s.", "r²SCAN+rVV10 single point with band energies (10 atoms, 45 k-points, bands at 51 k-points): 18 s on 4 vCPUs (Intel Xeon).", "BoltzTraP2, band interpolation and Boltzmann transport (10 atoms, 18 bands, 633 irreducible k-points): 35 s on 4 vCPUs (AMD EPYC).", "Together these used 21 vCPU-minutes."]}}